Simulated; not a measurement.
{"formula": "CaAs2O6", "space_group": "C2/c", "property": "band gap", "method": {"name": "HSE06, without phonons or spin–orbit coupling, but for the values that name the coupling", "program": "dft", "known_error": "In our tests on crystals other than halides to which it gave 4 to 6 eV, HSE06 missed 14 measured band gaps by 0.4 eV on average, nearly always too narrow, and 28 edges of absorption by as much, either way."}, "values": {"band_gap_eV": 4.89, "gap_type": "direct", "valence_top_at": "Γ", "conduction_bottom_at": "Γ", "least_direct_gap_eV": 4.89, "band_gap_with_spin_orbit_eV": 4.89}, "structure": {"cell": {"a": 7.088, "b": 17.163, "c": 4.909, "beta": 133.75}, "sites": [["Ca", "4e", 0, 0.1519, 0.25], ["As", "4e", 0, 0.5347, 0.25], ["As", "4e", 0, 0.6932, 0.25], ["O", "8f", 0.1767, 0.2675, 0.1775], ["O", "8f", 0.2002, 0.3813, 0.8175], ["O", "8f", 0.1996, 0.4662, 0.2597]], "relaxed_in": "r²SCAN", "starting_structure": "a guess, made by putting other elements into another crystal's structure, and relaxing or resizing it with learned potentials"}, "ground_state": {"method": "r²SCAN", "program": "dft", "energy_above_hull_meV_per_atom": 80, "band_gap_eV": 3.71, "magnetic_order": "none"}, "notes_on_the_results": {"notes": ["Spin–orbit coupling doesn't change the gap in r²SCAN on this structure, and so is taken not to change HSE06's.", "The remaining notes are on the crystal's structure and ground state.", "The crystal lies 80 meV per atom above another structure of this formula, one from the Materials Project in space group P-31m."]}, "run_times": {"this_property": ["HSE06 single point with band energies (18 atoms, 32 k-points, bands at 1 k-point): 21 s on 16 vCPUs (Intel Xeon).", "r²SCAN+SOC single point with band energies (18 atoms, 48 k-points, with a search for the band edges over many further k-points): 20 s on 16 vCPUs (AMD EPYC).", "Together these used 11 vCPU-minutes.", "Of these, the runs added for a study of the band edges with spin–orbit coupling (methods run: r²SCAN+SOC) used 5.3 vCPU-minutes.", "A calculation may also rest on runs that weren't added for it."]}}